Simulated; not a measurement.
{"formula": "LaMn2GeP", "space_group": "I4mm", "property": "magnetic moments under pressure", "method": {"name": "r²SCAN, from cells of slightly less and more volume with the shape and atoms relaxed, at 0 K", "program": "dft", "known_error": "In our tests of r²SCAN on three strongly magnetic metals, the net moment's fall with pressure was within 12% of the measured one in two of them, but three times too small in YFe₂, and in 29 crystals whose d ln m/d ln V was 1 or more, another meta-GGA found no magnetic order in half, and typically differed by a factor of two in the rest."}, "notes": ["r²SCAN can give V, Cr or Mn moments that are too large, or that the real metal lacks, and may then make it far too soft. In one test, on ten metals in which a third or more of the atoms were of those elements and had at least 1 μB, three bulk moduli were 24 to 43% below the measured ones, and the rest within 18%.", "The remaining notes are on the crystal's structure and ground state.", "r²SCAN can give a metal moments that are too large, or that the real one lacks, and can choose the wrong order.", "r²SCAN's large moments on Mn made several metals' volumes over 5% too large in our tests."], "values": {"log_moment_slope_with_log_volume": 0.61, "hydrostatic_bulk_modulus_GPa": 71.2}, "structure": {"cell": {"a": 4.088, "c": 11.198}, "sites": [["La", "2a", 0, 0, 0], ["Mn", "4b", 0, 0.5, 0.2453], ["Ge", "2a", 0, 0, 0.3758], ["P", "2a", 0, 0, 0.6254]], "relaxed_in": "r²SCAN", "starting_structure": "a calculated one from the Open Quantum Materials Database"}, "ground_state": {"method": "r²SCAN", "program": "dft", "energy_above_hull_meV_per_atom": 36, "magnetic_order": "antiferromagnetic"}, "notes_on_the_results": {"notes": ["With 2% less and more volume (steps of 0.02 in ln V), and the shape and atoms relaxed, in the same magnetic order, the pressure changes by +1.49 and −1.35 GPa, which is a bulk modulus of 71.2 GPa. Each 1% of volume changes a by 0.23% and c by 0.55%.", "The integral of the spin density's size, which is 1.64 μB per atom, changes by −1.25% when squeezed and by +1.18% when stretched, so d ln m/d ln V is 0.61."]}, "run_times": {"this_property": ["r²SCAN relaxation in a fixed cell, 5 runs (10 atoms, 432 k-points, spin-polarised): from 16 s (2 steps) to 27 s (4 steps) on 16 vCPUs, summing to 1.7 min."]}}